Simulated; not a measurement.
{"material": "amorphous SiO₂/largely crystalline HfO₂ with an oxide layer of 50% Pb and 50% Ti", "family": "dipole layers between amorphous silica and largely crystalline hafnia", "design": {"dopant": "Ti", "codopant": "Pb", "share": 50}, "added_cations_1e14_per_cm2": {"Pb": 3.63, "Ti": 3.63}, "method": "Learned potentials made this structure. NEP89 quenched the two films, and PET-MAD relaxed them, and then, with every mass set to 25 u, melted the middle of the stack at 5000 K, held it at 3200 K for 4.5 ps, cooled it to 1400 K in 9 ps and then to 100 K, and relaxed it. r²SCAN at 500 eV (PAW, Γ point, dipole correction) then relaxed it for up to 12 steps, towards 0.12 eV/Å. Atoms tagged 0 stayed where the potentials put them, and those tagged 2 moved as one body. The undoped stacks' and crystalline oxides' values were calculated beforehand in the DFT code, with the same PAW files. A threshold shift is the vacuum step of a blank, which is the same stack with a layer of HfO₂, less this stack's.", "check_against_measurements": "This method missed its check: for six elements, differences between mean shifts were 0.32 V off, where 0.25 was allowed and predicting no change gives 0.44. That supports a large change's direction, and not its size. The other quantities are unchecked. No measured shift was compared for Pb. Measured with Ti alone, in other stacks: about +0.25 V for 1 nm of its oxide (Maeng et al., Applied Physics Letters 96, 082905, 2010).", "limits": "There is no silicon channel, gate metal or fixed charge, and the layer was put at the interface by hand. The potentials have no explicit long-range electrostatics. PET-MAD's energies favour large dipoles more than r²SCAN's do, so it probably exaggerates differences between layers. The slab's free faces can set its gap. The melt's height is fixed by an assumed volume for each oxide, which the added thickness mostly repeats.", "note": "This is one small glass. Its step scatters from glass to glass by 0.6 to 1.2 V, depending on the layer, so only the mean of many is a prediction. A state's shares are as the DFT code divides it among the atoms, and another division would give other shares.", "zero_of_the_shifts": "The blank only adds HfO₂ to HfO₂, which should shift nothing, yet its vacuum step lies 0.26 ± 0.05 V from that of the stack with no layer, for an unknown cause. So the zero of these shifts is unsure by about that much, and those from the blank were mostly more negative than the measured ones.", "threshold_shift_of_all_cells_V": {"mean": -0.456, "standard_error": 0.061, "cells": 127, "mean_from_the_stack_with_no_layer": -0.196}, "r2SCAN": {"vacuum_step_hafnia_less_silica_eV": -1.442, "slab_gap_eV": 3.187, "highest_filled_state_shares": {"O": 0.78, "Si": 0.03, "Hf": 0.0, "Ti": 0.01, "Pb": 0.18}, "lowest_empty_state_shares": {"O": 0.19, "Si": 0.0, "Hf": 0.04, "Ti": 0.77, "Pb": 0.01}, "threshold_shift_V": 0.894, "largest_force_left_eV_per_angstrom": 0.116, "dopants": {"Pb": {"effective_coordination_number": 3.11, "oxygen_bond_angstrom": 2.354, "share_of_its_oxygens_on_Si": 0.46, "share_of_its_oxygens_on_Hf": 0.54}, "Ti": {"effective_coordination_number": 4.37, "oxygen_bond_angstrom": 1.873, "share_of_its_oxygens_on_Si": 0.44, "share_of_its_oxygens_on_Hf": 0.5}}, "Si_O_Si_bridges": 41, "oxygens_on_one_Si": 14, "O_O_bonds": 0}, "structure_from_the_learned_potentials": {"cell_angstrom": [10.5, 10.5, 29.0], "elements": "O O Si Si O O O O O Si O O O Si Si Si O O Si O Si O O Si O Si O Si O O O O O O O Si Si O Si O Si Si Si O O O Si Si O Si O O O O Si O O Si O O O O O O Si O O O O O Si O Hf O O O O Hf Hf Hf O O O O O Hf O Hf O Hf O O O O Hf Hf O O Hf O O O Hf Hf Hf O O O O Hf O O Hf O O Hf Hf O O O O O O O O Hf O Hf O O O O Hf O O O Hf Hf O Hf O O Hf O O O O O Ti Ti O Pb O O O Pb Ti O O O Pb Pb Ti O", "tags": "01011100010100111110101100111011011000000010000101000001101110110101001122121222111121212111222212121112122211222112112212211112111212212221121211111111111111111111", "positions_angstrom": [[4.548, 9.423, 6.077], [9.863, 3.639, 9.064], [1.286, 8.733, 8.686], [0.608, 2.694, 9.426], [2.436, 8.225, 16.075], [3.466, 9.842, 14.346], [8.358, 1.677, 8.247], [8.595, 7.397, 7.54], [8.01, 4.345, 7.352], [5.032, 5.438, 9.756], [7.079, 8.586, 5.587], [0.376, 1.686, 10.658], [4.397, 6.359, 8.464], [4.321, 5.8, 6.967], [6.222, 0.664, 11.027], [2.202, 9.678, 15.351], [8.916, 8.645, 9.599], [6.585, 1.911, 12.004], [7.859, 5.065, 10.796], [0.946, 1.65, 8.229], [9.36, 7.242, 8.973], [2.76, 8.645, 7.998], [5.99, 1.284, 9.527], [5.231, 5.64, 16.899], [8.089, 6.135, 5.361], [7.242, 4.876, 6.008], [7.692, 10.486, 10.874], [3.34, 2.736, 9.541], [0.679, 9.843, 14.801], [6.336, 0.711, 5.105], [5.09, 10.238, 11.61], [4.935, 6.438, 11.05], [6.229, 2.314, 7.144], [2.97, 1.444, 10.511], [7.63, 3.195, 13.862], [0.662, 1.818, 6.618], [0.393, 9.435, 6.011], [3.767, 2.085, 8.079], [6.037, 2.273, 5.547], [2.039, 2.406, 6.042], [8.977, 3.139, 7.816], [6.831, 1.205, 8.145], [1.574, 0.59, 10.878], [0.237, 0.528, 5.712], [6.647, 10.227, 7.524], [4.456, 2.57, 5.406], [3.451, 2.866, 6.661], [8.3, 9.025, 11.014], [1.895, 8.942, 5.569], [8.027, 2.477, 12.457], [9.952, 2.892, 6.533], [6.951, 3.549, 5.035], [3.434, 4.455, 6.944], [9.718, 8.455, 5.418], [8.378, 7.651, 5.953], [4.345, 3.961, 9.942], [1.936, 3.591, 9.548], [3.227, 8.516, 6.424], [9.599, 9.036, 11.983], [8.453, 3.636, 11.35], [1.379, 0.1, 12.396], [3.613, 6.975, 6.097], [5.83, 5.055, 15.541], [5.43, 7.5, 13.387], [6.135, 9.835, 6.026], [8.937, 6.034, 10.011], [0.512, 7.299, 8.862], [7.077, 8.049, 11.372], [0.296, 9.447, 7.624], [5.799, 5.492, 6.401], [6.147, 6.937, 12.075], [1.492, 9.708, 9.978], [1.454, 0.181, 22.435], [5.289, 8.935, 21.956], [6.403, 7.137, 20.253], [0.086, 0.184, 23.908], [1.106, 7.17, 20.397], [9.291, 1.93, 23.535], [1.454, 7.181, 22.434], [9.291, 8.929, 23.538], [9.14, 5.374, 18.028], [9.231, 0.136, 20.005], [4.704, 7.143, 16.72], [9.199, 8.818, 18.168], [5.334, 7.184, 23.914], [7.778, 7.271, 18.516], [8.146, 0.18, 23.964], [5.019, 5.456, 19.845], [2.566, 1.931, 22.152], [0.116, 5.463, 16.559], [3.865, 3.766, 20.047], [6.606, 8.96, 18.444], [0.087, 7.184, 23.909], [8.146, 3.681, 23.962], [4.039, 8.929, 23.539], [6.703, 7.181, 22.44], [1.66, 3.871, 16.454], [0.039, 5.436, 21.951], [2.47, 0.321, 18.597], [7.814, 1.931, 22.152], [3.924, 0.274, 20.038], [4.024, 9.386, 18.006], [7.773, 3.607, 18.587], [1.454, 3.681, 22.434], [5.138, 8.998, 19.828], [8.146, 7.18, 23.965], [5.335, 0.183, 23.913], [7.815, 5.432, 22.151], [3.716, 2.064, 18.09], [5.046, 1.994, 19.815], [7.817, 8.93, 22.152], [5.335, 3.683, 23.914], [4.038, 5.43, 23.54], [9.152, 1.354, 12.917], [1.193, 3.74, 20.27], [4.039, 1.93, 23.541], [7.812, 0.184, 18.59], [9.324, 4.981, 15.124], [0.04, 8.935, 21.952], [5.288, 5.436, 21.957], [1.564, 8.926, 18.464], [0.086, 3.682, 23.907], [2.894, 3.682, 23.962], [3.95, 7.19, 19.434], [6.422, 5.542, 18.138], [10.324, 1.938, 19.88], [6.424, 3.799, 20.2], [6.704, 0.18, 22.441], [6.43, 0.169, 20.312], [9.174, 3.725, 20.041], [1.276, 5.54, 18.337], [2.894, 0.18, 23.963], [10.407, 5.511, 19.88], [0.039, 1.936, 21.95], [2.568, 8.931, 22.148], [1.205, 0.196, 20.284], [9.29, 5.431, 23.536], [6.702, 3.681, 22.44], [5.288, 1.936, 21.956], [2.372, 3.746, 18.524], [10.44, 7.337, 16.163], [2.893, 7.18, 23.962], [0.004, 8.838, 19.823], [2.566, 5.431, 22.15], [8.244, 0.0, 16.589], [2.311, 0.412, 16.455], [7.726, 7.532, 16.4], [9.133, 7.138, 20.001], [7.595, 4.457, 15.095], [9.107, 8.672, 16.056], [1.222, 1.985, 18.438], [5.714, 8.745, 15.275], [6.531, 1.897, 18.46], [7.21, 5.683, 12.199], [9.04, 1.971, 18.25], [9.373, 1.771, 15.927], [10.051, 10.208, 13.259], [8.794, 9.311, 14.379], [6.621, 5.027, 9.717], [4.09, 4.873, 17.775], [3.513, 8.904, 12.281], [3.289, 2.35, 15.756], [3.065, 7.903, 17.764], [7.721, 3.394, 16.527]]}, "structure_after_r2SCAN": {"cell_angstrom": [10.5, 10.5, 29.0], "elements": "O O Si Si O O O O O Si O O O Si Si Si O O Si O Si O O Si O Si O Si O O O O O O O Si Si O Si O Si Si Si O O O Si Si O Si O O O O Si O O Si O O O O O O Si O O O O O Si O Hf O O O O Hf Hf Hf O O O O O Hf O Hf O Hf O O O O Hf Hf O O Hf O O O Hf Hf Hf O O O O Hf O O Hf O O Hf Hf O O O O O O O O Hf O Hf O O O O Hf O O O Hf Hf O Hf O O Hf O O O O O Ti Ti O Pb O O O Pb Ti O O O Pb Pb Ti O", "tags": "01011100010100111110101100111011011000000010000101000001101110110101001122121222111121212111222212121112122211222112112212211112111212212221121211111111111111111111", "positions_angstrom": [[4.548, 9.423, 6.077], [9.869, 3.653, 9.052], [1.286, 8.733, 8.686], [0.62, 2.719, 9.408], [2.632, 8.913, 16.099], [3.533, 10.446, 14.274], [8.358, 1.677, 8.247], [8.595, 7.397, 7.54], [8.01, 4.345, 7.352], [5.037, 5.5, 9.783], [7.079, 8.586, 5.587], [0.394, 1.715, 10.64], [4.397, 6.359, 8.464], [4.321, 5.8, 6.967], [6.364, 0.87, 11.096], [2.331, 10.336, 15.344], [8.987, 8.754, 9.603], [6.747, 2.142, 12.049], [7.872, 5.224, 10.812], [0.946, 1.65, 8.229], [9.365, 7.33, 8.97], [2.76, 8.645, 7.998], [6.042, 1.352, 9.562], [5.525, 6.386, 16.859], [8.089, 6.135, 5.361], [7.242, 4.876, 6.008], [7.816, 10.666, 10.902], [3.365, 2.769, 9.536], [0.737, 10.43, 14.892], [6.336, 0.711, 5.105], [5.266, 10.493, 11.804], [4.966, 6.55, 11.049], [6.229, 2.314, 7.144], [3.0, 1.468, 10.5], [7.863, 3.547, 13.922], [0.662, 1.818, 6.618], [0.393, 9.435, 6.011], [3.767, 2.085, 8.079], [6.037, 2.273, 5.547], [2.039, 2.406, 6.042], [8.977, 3.139, 7.816], [6.831, 1.205, 8.145], [1.594, 0.621, 10.834], [0.237, 0.528, 5.712], [6.647, 10.227, 7.524], [4.456, 2.57, 5.406], [3.451, 2.866, 6.661], [8.381, 9.18, 11.018], [1.895, 8.942, 5.569], [8.157, 2.764, 12.529], [9.952, 2.892, 6.533], [6.951, 3.549, 5.035], [3.434, 4.455, 6.944], [9.718, 8.455, 5.418], [8.378, 7.651, 5.953], [4.354, 4.009, 9.962], [1.953, 3.609, 9.524], [3.227, 8.516, 6.424], [9.632, 9.212, 12.043], [8.565, 3.864, 11.377], [1.434, 0.189, 12.373], [3.613, 6.975, 6.097], [6.168, 5.772, 15.528], [5.524, 7.765, 13.362], [6.135, 9.835, 6.026], [8.936, 6.154, 10.01], [0.512, 7.299, 8.862], [7.112, 8.222, 11.304], [0.296, 9.447, 7.624], [5.799, 5.492, 6.401], [6.173, 7.133, 12.042], [1.495, 9.726, 9.967], [1.724, 0.984, 22.41], [5.559, 9.738, 21.931], [6.681, 7.93, 20.236], [0.356, 0.988, 23.883], [1.396, 7.942, 20.366], [9.561, 2.734, 23.51], [1.724, 7.984, 22.409], [9.561, 9.733, 23.513], [9.384, 6.116, 18.012], [9.517, 0.905, 19.96], [5.011, 7.897, 16.649], [9.521, 9.549, 18.138], [5.604, 7.987, 23.889], [8.048, 8.042, 18.518], [8.416, 0.984, 23.938], [5.3, 6.234, 19.824], [2.836, 2.734, 22.126], [0.328, 6.131, 16.505], [4.145, 4.552, 19.996], [6.915, 9.758, 18.437], [0.357, 7.987, 23.883], [8.416, 4.485, 23.937], [4.309, 9.733, 23.514], [6.973, 7.984, 22.415], [1.888, 4.588, 16.406], [0.309, 6.24, 21.926], [2.752, 1.097, 18.56], [8.084, 2.735, 22.127], [4.207, 1.059, 20.008], [4.327, 10.176, 17.956], [8.068, 4.383, 18.572], [1.724, 4.484, 22.409], [5.437, 9.806, 19.794], [8.416, 7.984, 23.94], [5.605, 0.986, 23.888], [8.085, 6.235, 22.126], [3.994, 2.823, 18.037], [5.327, 2.777, 19.779], [8.087, 9.734, 22.127], [5.605, 4.486, 23.889], [4.308, 6.234, 23.515], [9.315, 1.673, 12.943], [1.484, 4.527, 20.244], [4.309, 2.733, 23.516], [8.112, 0.979, 18.542], [9.516, 5.632, 15.059], [0.31, 9.739, 21.926], [5.558, 6.239, 21.932], [1.885, 9.702, 18.473], [0.356, 4.486, 23.881], [3.164, 4.485, 23.937], [4.252, 7.971, 19.389], [6.682, 6.319, 18.121], [10.614, 2.717, 19.853], [6.704, 4.59, 20.176], [6.974, 0.983, 22.416], [6.712, 0.971, 20.287], [9.456, 4.5, 20.04], [1.508, 6.273, 18.279], [3.164, 0.984, 23.938], [10.682, 6.284, 19.849], [0.309, 2.739, 21.924], [2.838, 9.735, 22.123], [1.49, 0.992, 20.256], [9.56, 6.234, 23.511], [6.972, 4.485, 22.415], [5.558, 2.74, 21.931], [2.646, 4.522, 18.476], [10.684, 7.986, 16.094], [3.163, 7.984, 23.936], [0.303, 9.609, 19.794], [2.836, 6.235, 22.125], [8.607, 0.744, 16.552], [2.47, 1.114, 16.403], [7.986, 8.284, 16.432], [9.415, 7.907, 19.99], [7.833, 4.996, 15.023], [9.41, 9.362, 16.068], [1.509, 2.762, 18.406], [6.069, 9.278, 15.03], [6.818, 2.669, 18.44], [7.237, 5.88, 12.204], [9.338, 2.759, 18.229], [9.755, 2.457, 15.849], [10.13, 10.505, 13.236], [8.84, 9.792, 14.38], [6.627, 5.097, 9.756], [4.35, 5.632, 17.697], [3.612, 9.219, 12.387], [3.486, 3.073, 15.697], [3.385, 8.68, 17.737], [8.002, 4.085, 16.521]]}, "run_times": ["melt and quench of 2 cells with the learned potential PET-MAD, 64 runs (164 atoms): 3,334 to 6,077 s each on 4 vCPUs (AMD EPYC).", "r²SCAN relaxation, 127 runs (164 atoms): 115 to 1,108 s each on 16 vCPUs (AMD EPYC, Intel Xeon).", "HSE06 single point, 4 runs (164 atoms): 477 to 693 s each on 16 vCPUs (AMD EPYC)."]}